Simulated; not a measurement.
{"material": "Hf0.5Zr0.5O2 with Er on 12.5% of the cation sites and compensating vacancies on 3.12% of the O sites, stress-free", "series": ["Hf0.5Zr0.5O2 with 4 X on cation sites and 2 anion vacancies, in a cell of 32 formula units, stress-free: the element X changes", "Hf0.5Zr0.5O2 with 2n Er on cation sites and n anion vacancies, in a cell of 32 formula units, stress-free: the number n changes", "Fluorite oxides with 4 Er on cation sites and 2 anion vacancies, in a cell of 32 formula units, stress-free: the host changes"], "method": "Plane-wave PAW DFT in our DFT code, with static nuclei, in a neutral periodic cell of 32 formula units, Hf14Zr14Er4O62. Structures were searched with the learned potential PET-MAD, which also proposed the steps, and relaxed on r²SCAN+rVV10's forces at the k-point (¼, ¼, ¼). Values in r²SCAN, PBEsol and LDA are each relaxed again in that functional, on its own lattice, and HSE06's are single points on the r²SCAN+rVV10 structures. Energies, gaps and charges are taken on four k-points that include Γ, after a search for lower electronic states, which also tries spin in the main method, and in the others if the gap is narrow. A gap is between the last filled and the first empty level there, a defect's included. The smooth cutoff is centred at 570 eV, or 510 eV in HSE06. The cell's edges are free and its angles held. The polar phase's long axis is a, its polar and spacer layers alternate along b, and its polar axis is c. Space groups are those of the pure oxides. The starting state was tested for a plateau by relaxing its atoms further, towards 0.001 eV/Å, and then its cell if they moved, and any fall of over 0.5 meV per formula unit was kept. The reversed states and any minimum on a route weren't tested so. The cations are in one fixed quasi-random arrangement. The 4f shell of Er is held in the core. Coordinations are Hoppe's effective ones, with their weighted bond lengths. The dopants' and vacancies' sites aren't searched again in the reversed state, so it can differ in energy. Uniform reversal is a climbing elastic band on which the rows of anions along c are held in step, as is the ions' net shift along a and b. The atoms are otherwise free. A barrier is its top over the starting state. That top wasn't tested for a second unstable direction, so a lower way may lie beside it. The polarisation is half the charge that a reversal moves along c, by Berry phases. Those phases, and the images' and the reversed state's energies, are at (¼, ¼, ¼). The steepest slope is the field along c at which the band's own path would run downhill throughout. Nothing is relaxed in a field, so it only estimates the intrinsic coercive field. Real films switch by nuclei and moving walls, at lower fields. The free path holds no atoms, and its barrier depends on the cell's size. It was searched with PET-MAD, on which its way between the saddles rests. The other methods have only the saddle that is highest in the main one.", "known_errors": ["The checks against measurements give mean differences, for r²SCAN+rVV10 unless another method is named. Our marks were set beforehand. A value's is in brackets, and changes between compositions or stresses have to be within 50% of their size, with 80% going the right way.", "The polarisation by the tetragonal route, against spontaneous ones inferred from Y-doped HfO2 films: 12% off on 3 values (mark 20%). This met our marks.", "That polarisation, against √3 times the remanent one of (111) HfO2 films with Ce, Y or Zr: 2.1 times as large on 5 values (mark 20%); the changes are 46% off; 2 of 2 go the right way. This missed our marks. A remanent value counts only the part of a film that is polar and switches.", "The steepest slope of a uniform reversal's energy against its polarisation, on the route where it's least, against the coercive fields along c of (111) HfO2 films with Ce, Y or Zr: 7.7 times as large on 5 values (mark 50%). This missed our marks. Films switch by nuclei and moving walls.", "Barriers have no measured values. Other dopants weren't checked, nor the effects of vacancies or strain.", "VASP's r²SCAN+rVV10 differs by 4% on 22 barriers (of 74 meV per formula unit on average).", "In undoped crystals, on 24 barriers (of 106 meV per formula unit on average), the differences from the RPA are 5% for r²SCAN+rVV10, 7% for r²SCAN, 5% for PBEsol, 9% for LDA and 12% for HSE06.", "The free path is searched twice, the second time harder, and the lower sound one is kept. ", "Our DFT code warns that the Berry phases' mesh is coarse, but 2×2×4 k-points changed 15 polarisations by 0.3% at most.", "Another quasi-random arrangement of the dopants changed 48 uniform barriers by 11% on average, and 37 meV per formula unit at most."], "doubts": ["Some of these results are doubtful; see the notes after them."], "starting_state": {"r²SCAN+rVV10": {"a_b_c_A": [5.252, 5.075, 5.122], "volume_per_cation_site_A3": 34.13, "by_element": {"Er": {"coordination": 6.8, "bond_A": 2.278, "bader_charge_e": 2.21}, "Hf": {"coordination": 6.5, "bond_A": 2.121, "bader_charge_e": 2.72}, "Zr": {"coordination": 6.6, "bond_A": 2.142, "bader_charge_e": 2.68}, "O": {"coordination": 3.4, "bond_A": 2.144, "bader_charge_e": -1.36}}, "mean_anion_shifts_from_fluorite_A": {"tetragonal_along_a": 0.306, "polar_along_c": 0.236, "antipolar_along_c": 0.228}}, "gap_eV": {"r²SCAN+rVV10": 4.18, "HSE06": 5.32}}, "uniform_reversal": {"by the tetragonal structure": {"motion": "The threefold oxygens go back through their fluorite sites, and the same layers end polar.", "no_band_to_a_reversed_state": "In r²SCAN+rVV10 the reversed state relaxed to a structure nearer to the tetragonal phase. It ended 0.23 Å rms from the pure tetragonal phase, with 0 atoms over 0.7 Å from its sites, and 16% of the way to the polar phase.", "barrier_to_the_tetragonal_phase_meV_per_formula_unit": {"r²SCAN+rVV10": 19.6, "HSE06": 21.6}, "r²SCAN+rVV10": {"tetragonal_minimum": "yes", "anions'_mean_travel_against_the_cations_A": 0.202, "effective_charge_of_an_anion_over_that_travel_e": -1.95, "images": {"charge_switched_uC_per_cm2": [0.0, 4.9, 10.7, 17.7, 23.9, 30.7, 35.9], "energy_meV_per_formula_unit": [0.0, 4.8, 14.5, 19.6, 15.3, 4.8, -0.8], "largest_force_left_eV_per_A": 0.05}}, "top": {"r²SCAN+rVV10": {"a_b_c_A": [5.198, 5.097, 5.123], "volume_per_cation_site_A3": 33.93, "by_element": {"Er": {"coordination": 6.9, "bond_A": 2.279, "bader_charge_e": 2.22}, "Hf": {"coordination": 6.4, "bond_A": 2.121, "bader_charge_e": 2.73}, "Zr": {"coordination": 6.6, "bond_A": 2.15, "bader_charge_e": 2.69}, "O": {"coordination": 3.4, "bond_A": 2.149, "bader_charge_e": -1.37}}, "mean_anion_shifts_from_fluorite_A": {"tetragonal_along_a": 0.24, "polar_along_c": 0.128, "antipolar_along_c": 0.098}}, "gap_eV": {"r²SCAN+rVV10": 4.37, "HSE06": 5.51}}}, "with the layers changing roles": {"motion": "The spacer layers turn polar as the polar ones turn into spacers. Halfway is the Pbcn structure, or the tetragonal one where the antipolar shift vanishes.", "barrier_meV_per_formula_unit": {"r²SCAN+rVV10": 40.0, "r²SCAN": 37.3, "HSE06": 38.1}, "polarisation_uC_per_cm2": {"r²SCAN+rVV10": 40.5, "r²SCAN": 36.9}, "steepest_slope_as_a_field_there_and_back_MV_per_cm": {"r²SCAN+rVV10": [5.9, 2.2], "r²SCAN": [6.5, 0.8]}, "reversed_state's_energy_meV_per_formula_unit": {"r²SCAN+rVV10": 39.1, "r²SCAN": 37.1}, "antipolar_shift_near_halfway_A": {"r²SCAN+rVV10": 0.03, "r²SCAN": 0.05}, "r²SCAN+rVV10": {"anions'_mean_travel_against_the_cations_A": 0.448, "effective_charge_of_an_anion_over_that_travel_e": -1.99, "images": {"charge_switched_uC_per_cm2": [0.0, 0.1, 0.5, 0.7, 1.9, 4.1, 8.3, 14.7, 24.4, 37.6, 56.6, 72.4, 81.0], "energy_meV_per_formula_unit": [0.0, 0.0, 0.1, 0.1, 0.5, 2.1, 6.9, 14.5, 18.1, 13.6, 28.2, 40.0, 39.1], "largest_force_left_eV_per_A": 0.04}}, "top": {"r²SCAN+rVV10": {"a_b_c_A": [5.245, 5.106, 5.108], "volume_per_cation_site_A3": 34.2, "by_element": {"Er": {"coordination": 6.7, "bond_A": 2.275, "bader_charge_e": 2.21}, "Hf": {"coordination": 6.3, "bond_A": 2.117, "bader_charge_e": 2.72}, "Zr": {"coordination": 6.4, "bond_A": 2.137, "bader_charge_e": 2.69}, "O": {"coordination": 3.3, "bond_A": 2.142, "bader_charge_e": -1.36}}, "mean_anion_shifts_from_fluorite_A": {"tetragonal_along_a": 0.284, "polar_along_c": -0.159, "antipolar_along_c": 0.158}}, "gap_eV": {"r²SCAN+rVV10": 4.13, "HSE06": 5.25}}}, "across the cation planes": {"motion": "The threefold oxygens go on through a plane of cations, by the Pbcm structure. That moves charge the opposite way to the other two routes.", "barrier_meV_per_formula_unit": {"r²SCAN+rVV10": 168.2, "r²SCAN": 176.0, "PBEsol": 164.8, "HSE06": 191.8}, "polarisation_uC_per_cm2": {"r²SCAN+rVV10": 70.4, "r²SCAN": 70.7, "PBEsol": 70.3}, "steepest_slope_as_a_field_there_and_back_MV_per_cm": {"r²SCAN+rVV10": [21.4, 29.3], "r²SCAN": [23.5, 29.7], "PBEsol": [23.0, 29.0]}, "reversed_state's_energy_meV_per_formula_unit": {"r²SCAN+rVV10": 21.3, "r²SCAN": 21.4, "PBEsol": 19.4}, "r²SCAN+rVV10": {"anions'_mean_travel_against_the_cations_A": 0.772, "effective_charge_of_an_anion_over_that_travel_e": -2.01, "images": {"charge_switched_uC_per_cm2": [0.0, 6.8, 15.1, 25.7, 39.7, 54.9, 71.4, 89.9, 106.2, 117.6, 126.0, 133.4, 140.9], "energy_meV_per_formula_unit": [0.0, 7.7, 41.8, 85.7, 129.4, 159.4, 168.0, 155.5, 127.7, 107.4, 76.8, 31.8, 21.3], "largest_force_left_eV_per_A": 0.04}}, "top": {"r²SCAN+rVV10": {"a_b_c_A": [5.281, 5.016, 5.081], "volume_per_cation_site_A3": 33.65, "by_element": {"Er": {"coordination": 6.4, "bond_A": 2.27, "bader_charge_e": 2.21}, "Hf": {"coordination": 6.0, "bond_A": 2.101, "bader_charge_e": 2.7}, "Zr": {"coordination": 6.3, "bond_A": 2.141, "bader_charge_e": 2.67}, "O": {"coordination": 3.1, "bond_A": 2.124, "bader_charge_e": -1.35}}, "mean_anion_shifts_from_fluorite_A": {"tetragonal_along_a": 0.337, "polar_along_c": 0.624, "antipolar_along_c": 0.624}}, "gap_eV": {"r²SCAN+rVV10": 3.7, "HSE06": 4.79}}}}, "easiest_uniform_route": {"r²SCAN+rVV10": "with the layers changing roles", "r²SCAN": "with the layers changing roles", "HSE06": "with the layers changing roles"}, "lowest_free_path_found": {"search": "PET-MAD relaxed 8 paths, towards 2 reversed states. The one that was kept, by its r²SCAN+rVV10 top, began as the route with the layers changing roles, taken as a moving front. It has 1 high summit in PET-MAD, of which r²SCAN+rVV10 refined 1.", "barrier_meV_per_formula_unit": null}, "changes": {"from": "Hf0.5Zr0.5O2, stress-free", "the barrier to uniform reversal with the layers changing roles, in meV per formula unit": "Not compared, as the two cases' bands pass by different structures halfway.", "the barrier to uniform reversal across the cation planes, in meV per formula unit": {"r²SCAN+rVV10": 20.0, "r²SCAN": 14.2, "PBEsol": 12.4, "HSE06": 10.3, "methods_agree_on_the_sign": "yes among these, but there is no value in LDA"}, "the polarisation that reverses across the cation planes, in μC/cm²": {"r²SCAN+rVV10": 3.1, "r²SCAN": 2.2, "PBEsol": 3.3, "methods_agree_on_the_sign": "yes among these, but there is no value in LDA"}}, "r²SCAN+rVV10_structure_at_the_top_with_the_layers_changing_roles": {"cell_A": [[10.489, 0.0, 0.0], [0.0, 10.212, 0.0], [0.0, 0.0, 10.217]], "fractional_positions": {"Er": "0.0031 0.9975 0.0231; 0.2402 0.5144 0.2762; 0.5070 0.4862 0.5297; 0.4894 0.7537 0.7700", "Hf": "0.0142 0.9980 0.5274; 0.9918 0.2623 0.7770; 0.0134 0.4906 0.5298; 0.9837 0.7591 0.2773; 0.2625 0.2517 0.5235; 0.2499 0.7489 0.5315; 0.5022 0.2434 0.2765; 0.4912 0.2618 0.7842; 0.5158 0.5013 0.0170; 0.5100 0.7360 0.2557; 0.7410 0.9917 0.7793; 0.7678 0.2562 0.0264; 0.7679 0.2588 0.5310; 0.7621 0.7620 0.0263", "Zr": "0.9903 0.2638 0.2783; 0.0102 0.5009 0.0260; 0.9848 0.7527 0.7734; 0.2300 0.9988 0.2717; 0.2407 0.9882 0.7720; 0.2405 0.2366 0.9977; 0.2420 0.5060 0.7729; 0.2576 0.7633 0.0310; 0.5107 0.0026 0.0248; 0.5205 0.0072 0.5349; 0.7400 0.9962 0.2810; 0.7346 0.4951 0.2819; 0.7400 0.4952 0.7774; 0.7586 0.7582 0.5301", "O": "0.1666 0.1060 0.1223; 0.0812 0.1128 0.3695; 0.1768 0.1009 0.6142; 0.1019 0.1224 0.8708; 0.1171 0.3670 0.1479; 0.1380 0.3671 0.4086; 0.1111 0.3608 0.6502; 0.1382 0.3718 0.8953; 0.1594 0.6116 0.1051; 0.0847 0.6209 0.3787; 0.1535 0.6050 0.6220; 0.0740 0.6011 0.8595; 0.1118 0.8594 0.1564; 0.1461 0.8773 0.4070; 0.1089 0.8642 0.6508; 0.1399 0.8608 0.8956; 0.4101 0.1688 0.1152; 0.3453 0.1125 0.3856; 0.4335 0.1577 0.6184; 0.3397 0.1434 0.8563; 0.3860 0.3703 0.3743; 0.3544 0.3770 0.6578; 0.3873 0.3815 0.9232; 0.4031 0.6147 0.1337; 0.3459 0.7023 0.3686; 0.3873 0.6331 0.6280; 0.3296 0.6423 0.8846; 0.3679 0.8862 0.1641; 0.3603 0.8936 0.6226; 0.3841 0.8970 0.9034; 0.6615 0.1202 0.1274; 0.5855 0.0957 0.3686; 0.6811 0.1024 0.6137; 0.5854 0.1073 0.8657; 0.5913 0.3783 0.1555; 0.6457 0.3501 0.3984; 0.6204 0.3549 0.6587; 0.6411 0.3634 0.9057; 0.6541 0.6257 0.1277; 0.5806 0.5942 0.3644; 0.6632 0.6125 0.6255; 0.5883 0.5999 0.8715; 0.6106 0.8751 0.1469; 0.6258 0.8569 0.3972; 0.6183 0.8734 0.6502; 0.6404 0.8716 0.9066; 0.9157 0.1618 0.1235; 0.8307 0.1516 0.3698; 0.9292 0.1542 0.6173; 0.8391 0.1421 0.8725; 0.8521 0.3983 0.1457; 0.8894 0.3971 0.3986; 0.8662 0.3929 0.6494; 0.8902 0.3849 0.8992; 0.9161 0.6532 0.1194; 0.8239 0.6559 0.3633; 0.9127 0.6486 0.6143; 0.8298 0.6431 0.8750; 0.8544 0.8895 0.1520; 0.8908 0.8939 0.3998; 0.8630 0.8945 0.6466; 0.8823 0.8806 0.8923"}}, "notes_on_the_results": {"doubts": ["In PBEsol, the reversed state of the route with the layers changing roles relaxed to a structure nearer to the tetragonal phase. It ended 0.23 Å rms from the pure tetragonal phase, with 0 atoms over 0.7 Å from its sites, and 16% of the way to the polar phase.", "In LDA, the reversed state of the route with the layers changing roles relaxed to a structure nearer to the tetragonal phase. It ended 0.21 Å rms from the pure tetragonal phase, with 1 atom over 0.7 Å from its sites, and 15% of the way to the polar phase.", "In LDA, the reversed state of the route across the cation planes relaxed to a structure nearer to the cubic phase. It ended 0.25 Å rms from the pure cubic phase, with 1 atom over 0.7 Å from its sites, and 14% of the way to the monoclinic phase.", "The structure found as the free path's top lies no higher than an end of its path in r²SCAN+rVV10 (9.8 meV per formula unit), r²SCAN (11.9 meV per formula unit) and HSE06 (10.0 meV per formula unit), so no barrier is given."]}, "run_times": ["tighter r²SCAN+rVV10 relaxations of the phases in our DFT code, 12 runs (94 atoms): 51 to 189 s each on 8 vCPUs (AMD EPYC, Intel Xeon).", "one route's r²SCAN+rVV10 relaxations and elastic bands in our DFT code, with starts and steps from PET-MAD, 3 runs (94 atoms): 755 to 1,241 s each on 8 vCPUs (AMD EPYC).", "a search for paths with PET-MAD, and its r²SCAN+rVV10 saddles in our DFT code, 2 runs (94 atoms): 765 to 919 s each on 16 vCPUs (AMD EPYC).", "r²SCAN+rVV10 single points in our DFT code, with a search for lower electronic states and Bader charges (94 atoms): 635 s on 16 vCPUs (AMD EPYC).", "the phases, bands and saddle relaxed again in r²SCAN, in our DFT code, with steps from PET-MAD (94 atoms): 1,099 s on 8 vCPUs (AMD EPYC).", "tighter r²SCAN relaxations of the phases in our DFT code (94 atoms): 323 s on 8 vCPUs (AMD EPYC).", "r²SCAN single points in our DFT code, with a search for lower electronic states (94 atoms): 372 s on 16 vCPUs (AMD EPYC).", "the phases, bands and saddle relaxed again in PBEsol, in our DFT code, with steps from PET-MAD (94 atoms): 772 s on 8 vCPUs (AMD EPYC).", "tighter PBEsol relaxations of the phases in our DFT code (94 atoms): 270 s on 8 vCPUs (AMD EPYC).", "PBEsol single points in our DFT code, with a search for lower electronic states (94 atoms): 322 s on 16 vCPUs (AMD EPYC).", "the phases, bands and saddle relaxed again in LDA, in our DFT code, with steps from PET-MAD (94 atoms): 427 s on 8 vCPUs (AMD EPYC).", "tighter LDA relaxations of the phases in our DFT code (94 atoms): 144 s on 8 vCPUs (AMD EPYC).", "LDA single points in our DFT code, with a search for lower electronic states (94 atoms): 293 s on 16 vCPUs (Intel Xeon).", "HSE06 single points in our DFT code, with a search for lower electronic states (94 atoms): 65 s on one H200.", "r²SCAN+rVV10 single points in our DFT code, with a search for lower electronic states and Berry phases (94 atoms): 929 s on 16 vCPUs (AMD EPYC).", "r²SCAN single points in our DFT code, with a search for lower electronic states and Berry phases (94 atoms): 812 s on 16 vCPUs (Intel Xeon).", "PBEsol single points in our DFT code, with a search for lower electronic states and Berry phases (94 atoms): 523 s on 16 vCPUs (Intel Xeon).", "r²SCAN+rVV10 single points in our DFT code, with a search for lower electronic states, 2 runs (94 atoms): 86 to 114 s each on 16 vCPUs (AMD EPYC).", "HSE06 single points in our DFT code, with a search for lower electronic states (94 atoms): 14 s on one H100."]}